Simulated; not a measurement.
{"formula": "CaFeSi4O10", "space_group": "P4/ncc", "property": "orbital make-up of the electronic states", "method": {"name": "r²SCAN+U (U = 2.5 eV on Fe), with Löwdin's projections of the states", "program": "our DFT code", "known_error": "In our tests on eleven compounds of Cr to Ni, VASP's U, which acts on other orbitals than our DFT code's, gave the d states 1 to 9 points more of the valence edge, in one made the lowest empty state another band's, and moved the d states' centre up by up to 0.4 eV and the anion's p down by up to 0.6 in the five where those were compared, while another choice of orbitals often changes a share by 10 to 60% of itself."}, "notes": ["Our DFT code projects the states on free atoms' orbitals, made orthogonal by Löwdin's method, and our own script averages over energy, so counts and shares are approximate.", "A shell's centre is the mean energy of the middle 80% of its filled states, over all its element's atoms, and its marks are the means around their 10% and 90% points. Its count includes its share of the bonds, so a formally empty shell has one too.", "What a shell has below the lowest energy that is counted, as in the 2s bands of N, O and F, is left out, so its count can be short.", "Energies are from the valence-band top, and states are counted down to −12 eV. A shell may have gaps between its marks, so its centre is a mean and needn't be a level. Weight in a distant band can pull a mark far out, and the centre too.", "The U lowers the filled states of the shell that it acts on and raises the empty ones, so these figures depend on its size.", "The shares of the highest filled and the lowest empty state are means over any states that are degenerate with them. Those within 0.3 eV can differ, since a flatter band nearby can outweigh that state.", "The rest of the states lies in shells that aren't named, such as most elements' outer s, or in no orbital, as between the atoms. At the lowest empty state it is so large that the named shells are a poor description. Most metals' empty p shells aren't projected on, so their neighbours' counts and shares take in part of that weight.", "The empty d shell of Ca is projected on for the shares, and not for the counts.", "The d shell of Ca is wide enough to take in part of the neighbours' states, so its weight in the filled states can be too high.", "The remaining notes are on the crystal's structure and ground state.", "In our tests on oxides, the gap in r²SCAN with a U missed measured ones by 0.5 eV on average, and was about as often too wide as too narrow.", "r²SCAN+U can choose the wrong magnetic order, or give one to a crystal that really has none."], "caution": "The crystal's structure or ground state is in some doubt; see the notes after the results.", "structure": {"origin_choice": 2, "cell": {"a": 7.393, "c": 15.164}, "sites": [["Ca", "4b", 0.75, 0.25, 0], ["Fe", "4c", 0.25, 0.25, 0.0787], ["Si", "16g", 0.002, 0.0787, 0.3524], ["O", "8f", 0.5437, 0.4563, 0.25], ["O", "16g", -0.0002, 0.6454, 0.4185], ["O", "16g", 0.0005, 0.2038, 0.8726]], "relaxed_in": "r²SCAN+U (U = 2.5 eV on Fe)", "starting_structure": "a calculated one from the Materials Project"}, "values": {"filled_shells": {"Fe 3d": {"electrons_per_atom": 6.1, "centre_eV": -3.22, "lower_mark_eV": -5.8, "upper_mark_eV": -0.1}, "Si 3p": {"electrons_per_atom": 0.9, "centre_eV": -6.42, "lower_mark_eV": -9.1, "upper_mark_eV": -3.4}, "O 2p": {"electrons_per_atom": 5.2, "centre_eV": -4.43, "lower_mark_eV": -8.5, "upper_mark_eV": -2.2}}, "shares_within_0.3_eV_of_the_valence_band_top_percent": {"Fe 3d": 85, "O 2p": 4, "Si 3p": 1, "the rest": 11}, "shares_within_0.3_eV_of_the_conduction_band_bottom_percent": {"Fe 3d": 90, "O 2p": 4, "Si 3p": 1, "Ca 3d": 1, "the rest": 4}, "shares_of_the_highest_filled_state_percent": {"Fe 3d": 85, "O 2p": 4, "Si 3p": 1, "Ca 3d": 1, "the rest": 10}, "shares_of_the_lowest_empty_state_percent": {"Si 3p": 4, "Fe 3d": 2, "O 2p": 2, "the rest": 93}, "other_spins_edge_below_the_valence_band_top_eV": 0.31, "other_spins_edge_above_the_conduction_band_bottom_eV": 0.15, "top_and_bottom_have_opposite_spins": true}, "ground_state": {"method": "r²SCAN+U", "program": "our DFT code", "energy_above_hull_meV_per_atom": 15, "magnetic_order": "ferromagnetic", "kind_of_order_is_decided_in_this_method": false}, "notes_on_the_results": {"notes": ["The remaining notes are on the crystal's structure and ground state.", "The magnetic order is undecided, since the lowest states are too close to rank with confidence.", "The gap depends on the order: in r²SCAN+U and on the same k-points, another state, with opposed spins and no net moment, has a gap that is 0.15 eV wider.", "The electrons with a U may settle in several states, and this is the lowest that a search found in this cell."]}, "run_times": {"this_property": ["Our DFT code, r²SCAN+U single point with density of states, 2 runs (64 atoms, 48 k-points, 256-point k-mesh for the density of states, spin-polarised): 6.0 to 6.2 min each on 16 vCPUs (AMD EPYC).", "Of these, the runs added for the analysis of the shells (methods run: r²SCAN+U) used 95 vCPU-minutes.", "Of these, the runs added for the analysis of the band edges (methods run: r²SCAN+U) used 99 vCPU-minutes.", "A calculation may also rest on runs that weren't added for it."]}}